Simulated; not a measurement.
{"formula": "NiPd3Zn", "space_group": "C2/m", "property": "relaxed structure and formation energy", "method": {"name": "r²SCAN", "program": "dft", "known_error": "On magnetic metals in our tests, it missed measured formation enthalpies by 0.08 eV per atom and volumes by 2% on average. Its competing phases and elements may have used any of our builds. Put on one zero, their energies agreed within 0.13 meV per atom in nine of ten, but about one magnetic run in fifty ended in another state."}, "notes": ["A learned potential took the relaxation's first steps, and DFT finished it. No distortion of lower symmetry was looked for, except any that an order of spins or orbitals brings, so the crystal may be unstable against one.", "The hull is built from a list of measured and predicted phases of these elements, in the same method. Most of those were relaxed by a learned potential and then loosely by DFT, which in a few left the potential's cell as it was.", "In our tests the cohesive energies of 22 transition metals missed by 0.4 eV per atom on average, and a compound carries its elements' errors in proportion.", "The states at the Fermi level are averaged over about 0.1 eV.", "A label such as Pd1 counts that element's sites, in the structure's order.", "The formation energy is relative to ferromagnetic fcc Ni, fcc Pd (ferromagnetic in r²SCAN, unlike the real metal; the moments lower that metal by about 10 meV per Pd atom) and hcp Zn.", "Our list of phases has no other structure of this formula, so none was compared.", "r²SCAN can give a metal moments that are too large, or that the real one lacks, and can choose the wrong order."], "values": {"formation_energy_eV_per_atom": -0.253, "energy_above_hull_meV_per_atom": 41, "cohesive_energy_eV_per_atom": 3.94, "band_gap_eV": 0.0, "states_at_fermi_level_per_eV_per_atom": 0.53, "unenhanced_sommerfeld_coefficient_mJ_per_K2_per_mol_of_atoms": 1.24, "density_g_per_cm3": 10.68, "volume_Å3_per_atom": 13.79, "magnetic_order": "ferromagnetic", "kind_of_order_is_decided_in_this_method": true, "net_moment_μB_per_formula_unit": 1.22, "dimensions_of_bonding": 3, "is_polar": false, "nearest_neighbours_Å": {"Ni–Ni": 2.44, "Ni–Pd": 2.54, "Pd–Zn": 2.58}, "neighbours": {"Ni": "4 Ni (2 at 2.44 and 2 at 2.81 Å) and 7 Pd at 2.54 to 2.68 Å", "Pd1": "2 Ni at 2.54 Å, 1 Zn at 2.58 Å and 9 Pd at 2.72 to 2.87 Å [cuboctahedron]", "Pd2": "4 Zn (2 at 2.61 and 2 at 2.68 Å), 2 Ni at 2.62 Å and 7 Pd at 2.81 to 2.97 Å", "Pd3": "3 Ni (2 at 2.60 and 1 at 2.68 Å), 4 Zn (2 at 2.61 and 2 at 2.70 Å) and 6 Pd at 2.79 to 2.97 Å", "Zn": "9 Pd at 2.58 to 2.70 Å and 2 Zn at 2.81 Å"}, "shortest_distances_of_other_pairs_Å": {"Ni–Zn": 3.25}, "lowest_mixture_of_other_formulas": [{"formula": "Pd2Zn", "space_group": "Pnma", "share_of_atoms": 0.6, "formation_energy_eV_per_atom": -0.48, "structure_is_from": "the Materials Project"}, {"formula": "NiPd3", "space_group": "P4/mmm", "share_of_atoms": 0.267, "formation_energy_eV_per_atom": -0.023, "structure_is_by_analogy": true}, {"formula": "Ni", "share_of_atoms": 0.133}], "energy_above_that_mixture_meV_per_atom": 41}, "structure": {"cell": {"a": 14.571, "b": 2.809, "c": 6.933, "beta": 103.62}, "sites": [["Ni", "4i", 0.2135, 0, 0.359], ["Pd", "4i", 0.1984, 0, 0.8435], ["Pd", "4i", 0.4009, 0, 0.9159], ["Pd", "4i", 0.4019, 0, 0.4875], ["Zn", "4i", 0.0162, 0, 0.76]], "relaxed_in": "r²SCAN", "before_relaxation": {"source": "a calculated one from the Alexandria database", "space_group": "C2/m", "cell": {"a": 14.797, "b": 2.837, "c": 6.974, "beta": 103.37}, "sites": [["Ni", "4i", 0.2131, 0, 0.3624], ["Pd", "4i", 0.1984, 0, 0.8432], ["Pd", "4i", 0.3998, 0, 0.9142], ["Pd", "4i", 0.4019, 0, 0.4877], ["Zn", "4i", 0.0167, 0, 0.7611]]}}, "run_times": {"relaxation_and_ground_state": ["The learned potential PET-OMat, first guess at the structure, which DFT may not use (10 atoms): 11 s on 4 vCPUs (AMD EPYC).", "r²SCAN single point, 2 runs (10 atoms): 12 s (240 k-points, light settings) and 18 s (80 k-points, spin-polarised) on 4 vCPUs (AMD EPYC).", "r²SCAN single point, 19 runs (spin-polarised): from 11 s (10 atoms, 320 k-points, light settings) to 2.2 min (40 atoms, 100 k-points, light settings) on 16 vCPUs (AMD EPYC), summing to 10 min.", "r²SCAN relaxation, 3 runs (spin-polarised): from 33 s (10 atoms, 360 k-points, 6 steps) to 66 s (10 atoms, 648 k-points, 4 steps) on 16 vCPUs, summing to 2.6 min.", "r²SCAN single point with band energies (10 atoms, 648 k-points, bands at 414 k-points, spin-polarised): 58 s on 16 vCPUs (AMD EPYC).", "Together these used 3.7 vCPU-hours."]}}